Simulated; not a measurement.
{"formula": "GdIrH6", "space_group": "R-3m", "property": "relaxed structure and formation energy", "method": {"name": "r²SCAN", "program": "dft", "known_error": "On compounds other than oxides and halides in our tests, it missed measured formation enthalpies by 0.06 eV per atom and volumes by 1.6% on average. Its competing phases and elements may have used any of our builds. Put on one zero, their energies agreed within 0.13 meV per atom in nine of ten, but about one magnetic run in fifty ended in another state."}, "notes": ["A learned potential took the relaxation's first steps, and DFT finished it. No distortion of lower symmetry was looked for, except any that an order of spins or orbitals brings, so the crystal may be unstable against one.", "The values with spin–orbit coupling rest on a further run, with no atom moved and the spins started along c. All the others leave it out.", "The hull is built from a list of measured and predicted phases of these elements, in the same method. Most of those were relaxed by a learned potential and then loosely by DFT, which in a few left the potential's cell as it was.", "In our tests the cohesive energies of 22 transition metals missed by 0.4 eV per atom on average, and a compound carries its elements' errors in proportion.", "The formation energy leaves out zero-point energy, which matters with so much hydrogen.", "The formation energy is relative to ferromagnetic hcp Gd, fcc Ir and H₂ molecules.", "Its gap is called direct or indirect in the zone of the magnetic cell, which is twice as large as the crystal's primitive cell and folds its bands.", "The gap in r²SCAN is typically 20 to 30% too narrow, by our tests.", "With spin–orbit coupling a gap in r²SCAN is usually too narrow, so it needn't be nearer the real one than the gap without.", "r²SCAN can choose the wrong magnetic order, or give one to a crystal that really has none."], "values": {"formation_energy_eV_per_atom": -0.525, "energy_above_hull_meV_per_atom": 40, "cohesive_energy_eV_per_atom": 3.67, "band_gap_eV": 2.16, "gap_is_direct": false, "least_direct_gap_eV": 2.28, "density_g_per_cm3": 8.64, "volume_Å3_per_atom": 8.54, "magnetic_order": "antiferromagnetic", "kind_of_order_is_decided_in_this_method": true, "net_moment_μB_per_formula_unit": 0.0, "formation_energy_with_spin_orbit_eV_per_atom": -0.523, "band_gap_with_spin_orbit_eV": 1.81, "dimensions_of_bonding": 3, "is_polar": false, "nearest_neighbours_Å": {"Ir–H": 1.65, "Gd–H": 2.48}, "neighbours": {"Gd": "12 H at 2.48 Å and 6 Ir at 3.25 Å", "Ir": "6 H at 1.65 Å and 6 Gd at 3.25 Å [IrH₆ octahedron]", "H": "1 Ir at 1.65 Å and 2 Gd at 2.48 Å"}, "lowest_mixture_of_other_formulas": [{"formula": "GdIrH3", "space_group": "Cmcm", "share_of_atoms": 0.625, "formation_energy_eV_per_atom": -0.681, "structure_is_from": "OQMD"}, {"formula": "H2", "share_of_atoms": 0.375}], "energy_above_that_mixture_meV_per_atom": -99}, "structure": {"cell": {"a": 4.491, "c": 11.728}, "sites": [["Gd", "3a", 0, 0, 0], ["Ir", "3b", 0, 0, 0.5], ["H", "18h", 0.1574, 0.8426, 0.2448]], "relaxed_in": "r²SCAN", "before_relaxation": {"source": "a guess, made by putting other elements into another crystal's structure, and relaxing or resizing it with learned potentials", "space_group": "R-3m", "cell": {"a": 4.5, "c": 11.84}, "sites": [["Gd", "3a", 0, 0, 0], ["Ir", "3b", 0, 0, 0.5], ["H", "18h", 0.1581, 0.8419, 0.2448]]}}, "notes_on_the_results": {"notes": ["The lowest orders that were compared lie within 1 meV per magnetic atom of each other, so in this method the crystal would order only below about 10 K, if at all, unless other pairs of spins couple more strongly.", "Through its 12 H, Gd shares edges with 6 Gd and 6 Ir. Through its 6 H, Ir shares edges with 6 Gd.", "The crystal lies 40 meV per atom above another structure of this formula, one from our own calculations in space group F-43m. That structure has a formation energy of −0.565 eV per atom and 10.4 Å³ per atom, and is listed with 8 atoms in its primitive cell. On its own mesh of k-points, that structure's gap is 3.5 eV in r²SCAN (a full calculation may find another magnetic order, and a gap that differs by about 1 eV).", "The relaxed crystal is itself among the listed phases, one built by analogy with a form of SmIrH₆."]}, "run_times": {"relaxation_and_ground_state": ["The learned potential PET-OMat, first guess at the structure, which DFT may not use (8 atoms): 7 s on 4 vCPUs (Intel Xeon).", "r²SCAN single point, 9 runs (spin-polarised): from 7 s (8 atoms, 5×5×5 k-mesh) to 21 s (8 atoms, 9×9×9 k-mesh) on 4 vCPUs (Intel Xeon), summing to 1.7 min.", "r²SCAN single point (16 atoms, 350 k-points, spin-polarised): 13 s on 16 vCPUs (Intel Xeon).", "r²SCAN relaxation (8 atoms, 5×5×5 k-mesh, spin-polarised, 6 steps): 11 s on 4 vCPUs (Intel Xeon).", "r²SCAN single point with band energies, 2 runs (16 atoms, 350 k-points, spin-polarised): 12 s (bands at 10 k-points) and 14 s (bands at 150 k-points) on 16 vCPUs (Intel Xeon).", "r²SCAN single point with band energies (16 atoms, 48 k-points, bands at 14 k-points, spin-polarised): 15 s on 4 vCPUs (Intel Xeon).", "r²SCAN+SOC single point with band energies, 2 runs (16 atoms, 48 k-points): 12 s (bands at 14 k-points) and 18 s (with a search for the band edges over many further k-points) on 16 vCPUs (Intel Xeon).", "Together these used 28 vCPU-minutes."]}}